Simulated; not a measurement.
{"formula": "Sc2ZrGa9", "space_group": "P4/mmm", "property": "Bader charges", "method": {"name": "r²SCAN, with Bader's analysis of the density", "program": "our DFT code", "known_error": "In our tests on over 100 crystals, our DFT code's and VASP's mean charges of an element differed by 0.01 e in the median, and by about 0.3 e at most, in perchlorates, where our DFT code's match a calculation with all the electrons."}, "notes": ["A Bader charge is not an oxidation state: in a salt it's usually smaller, and in an alloy it also counts how the atoms share the space.", "Our own script averages the atoms' charges, and gives any maximum of the density on a bond between two like atoms of a non-metal or metalloid to those atoms.", "Electrons between the atoms, as in an electride, count as an atom's unless the density has a maximum there."], "values": {"mean_charges_e": {"Sc": 1.4, "Zr": 1.29, "Ga": -0.45}, "mean_basin_volumes_Å3": {"Sc": 11.2, "Zr": 15.0, "Ga": 18.4}}, "structure": {"cell": {"a": 4.082, "c": 12.2}, "sites": [["Sc", "2g", 0, 0, 0.333], ["Zr", "1a", 0, 0, 0], ["Ga", "1c", 0.5, 0.5, 0], ["Ga", "2e", 0, 0.5, 0.5], ["Ga", "2h", 0.5, 0.5, 0.3337], ["Ga", "4i", 0, 0.5, 0.1693]], "relaxed_in": "r²SCAN", "starting_structure": "a calculated one from the Alexandria database"}, "ground_state": {"method": "r²SCAN", "program": "our DFT code", "energy_above_hull_meV_per_atom": 9, "magnetic_order": "none"}, "run_times": {"this_property": ["Our DFT code, r²SCAN single point with Bader charges (12 atoms, 432 k-points): 33 s on 4 vCPUs (AMD EPYC)."]}}